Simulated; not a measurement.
{"formula": "Mn6SbO12", "space_group": "R-3", "property": "phonon spectrum", "method": {"name": "harmonic phonons by finite displacements in r²SCAN+U", "program": "The DFT code for the forces and phonopy 4.13 for the interpolation, with our own scripts for the force constants and sums", "known_error": "In our tests on crystals that r²SCAN makes magnetic metals, the highest optical frequency at Γ, without any longitudinal shift, was typically 4% from the measured one and at worst 19% (12 crystals), but it gave a stable ferromagnet (hcp Co) a large imaginary mode in two programs."}, "notes": ["The force constants are from frozen waves at 4 distinct wavevectors, on a superlattice that is at least 15 Å across. The softest waves were calculated again with more k-points.", "The electrons are smeared by 0.15 eV, which weakens any anomaly that comes from the Fermi surface.", "The sums over the modes are given whether or not the crystal survives to each temperature, and leave out anharmonicity, thermal expansion, the electrons' part and the spins' part.", "The k-points can move a metal's low modes far: in our tests a denser mesh raised one by half in one metal, and made a large imaginary one real in another.", "An instability that the Fermi surface causes between the calculated wavevectors could be missed, as could a weak one to a uniform strain.", "The Debye temperature is that of a Debye spectrum with the same mean frequency, and can lie far from the usual one, which rests on the sound waves.", "The dispersion's lines are in the reciprocal axes of the conventional cell, and run from Γ up to the wave that doubles the primitive cell. A point with * is interpolated, which is least sure for the lowest branches, and can make a real mode imaginary. Only the lowest and the highest modes are listed, and … stands for the rest.", "Wavevectors q are in the reciprocal axes of the conventional cell.", "The values leave out spin–orbit coupling.", "The remaining notes are on the crystal's structure and ground state.", "r²SCAN+U can choose the wrong magnetic order, or give one to a crystal that really has none.", "With a U, an order of the d orbitals can distort a crystal far more than it really does."], "caution": "Some of these results are doubtful; see the notes after them.", "structure": {"cell": {"a": 8.813, "c": 17.822}, "sites": [["Mn", "18f", 0.0083, 0.7707, 0.4317], ["Mn", "18f", 0.0576, 0.8006, 0.9109], ["Sb", "6c", 0, 0, 0.272], ["O", "18f", 0.0027, 0.1927, 0.6724], ["O", "18f", 0.0119, 0.2325, 0.4551], ["O", "18f", 0.0451, 0.8428, 0.0724], ["O", "18f", 0.05, 0.8439, 0.7924]], "relaxed_in": "r²SCAN+U (U = 1.7 eV on Mn)", "starting_structure": "a calculated one from the Alexandria database"}, "values": {"has_imaginary_modes": false, "highest_frequency_cm-1": 751, "optical_frequencies_at_gamma_cm-1": [93, 93, 112, 112, 120, 128, 128, 130, 152, 155, 160, 160, 162, 162, 163, 166, 181, 181, 189, 189, 198, 198, 210, 210, 218, 223, 226, 230, 230, 237, 237, 240, 251, 251, 252, 258, 258, 263, 278, 281, 282, 282, 292, 292, 295, 300, 315, 315, 319, 319, 337, 339, 341, 341, 362, 364, 365, 365, 367, 367, 378, 378, 386, 393, 407, 407, 408, 408, 415, 418, 418, 432, 438, 438, 460, 460, 466, 468, 472, 472, 479, 485, 485, 486, 486, 517, 517, 517, 534, 537, 537, 546, 554, 554, 567, 578, 578, 582, 584, 617, 618, 618, 620, 620, 630, 699, 699, 700, 700, 742, 744], "frequencies_at_zone_boundary_cm-1": {"q = (1/2, 0, 1/2)": [45, 72, 78, 86, 94, 113, 115, 125, 129, 136, 141, 144, 147, 152, 158, 161, 168, 170, 175, 180, 191, 191, 194, 198, 202, 202, 209, 210, 215, 220, 229, 229, 232, 234, 237, 248, 248, 253, 257, 262, 267, 268, 277, 283, 291, 293, 296, 298, 302, 312, 313, 316, 319, 325, 336, 338, 343, 354, 356, 356, 371, 372, 376, 378, 383, 389, 392, 394, 401, 411, 411, 414, 418, 420, 436, 437, 444, 451, 458, 461, 470, 471, 473, 479, 484, 490, 494, 504, 512, 520, 523, 530, 536, 545, 547, 553, 554, 563, 573, 576, 592, 599, 605, 609, 616, 616, 623, 626, 696, 697, 701, 705, 743, 746], "q = (0, 1/2, 1)": [66, 79, 93, 97, 100, 111, 113, 118, 125, 130, 136, 136, 144, 147, 161, 162, 164, 168, 176, 177, 187, 193, 193, 196, 201, 205, 208, 212, 217, 220, 223, 225, 235, 237, 242, 251, 252, 255, 258, 265, 269, 274, 276, 284, 290, 291, 297, 300, 300, 303, 313, 316, 327, 328, 335, 336, 339, 348, 354, 356, 367, 371, 374, 378, 381, 389, 393, 394, 401, 409, 419, 419, 419, 421, 427, 430, 438, 446, 460, 463, 468, 472, 480, 485, 487, 491, 496, 504, 514, 517, 520, 520, 540, 543, 551, 551, 556, 559, 574, 578, 596, 597, 601, 612, 613, 618, 620, 623, 698, 699, 699, 703, 745, 746], "q = (0, 0, 3/2)": [72, 72, 88, 88, 101, 109, 115, 119, 119, 121, 121, 148, 148, 156, 156, 158, 158, 162, 177, 177, 180, 187, 187, 201, 203, 203, 204, 204, 217, 224, 224, 225, 235, 235, 245, 250, 259, 259, 261, 264, 264, 286, 286, 290, 291, 291, 291, 296, 306, 317, 321, 321, 321, 321, 331, 348, 348, 348, 348, 359, 372, 372, 374, 375, 375, 389, 397, 397, 406, 409, 409, 418, 421, 421, 428, 430, 430, 449, 458, 466, 466, 467, 467, 487, 487, 490, 495, 495, 514, 519, 520, 520, 543, 547, 547, 549, 549, 558, 571, 571, 586, 590, 614, 615, 615, 621, 622, 622, 700, 700, 701, 701, 739, 751]}, "dispersion_cm-1": {"(ζ, 0, 0)": {"ζ = 0": [0, 0, 0, 93, 93, 112, 112, 120, 128, 128, 130, 152, 155, 160, 160, 162, 162, 163, 166, 181, 181, 189, 189, 198, 198, "…", 630, 699, 699, 700, 700, 742, 744], "ζ = 3/4*": [55, 68, 86, 94, 96, 110, 117, 120, 128, 129, 132, 139, 148, 152, 154, "…", 698, 701, 704, 741, 749], "ζ = 3/2": [66, 79, 93, 97, 100, 111, 113, 118, 125, 130, 136, 136, 144, 147, 161, "…", 699, 699, 703, 745, 746]}, "(ζ, ζ, 0)": {"ζ = 0": [0, 0, 0, 93, 93, 112, 112, 120, 128, 128, 130, 152, 155, 160, 160, 162, 162, 163, 166, 181, 181, 189, 189, 198, 198, "…", 630, 699, 699, 700, 700, 742, 744], "ζ = 1/3*": [57, 83, 88, 94, 101, 103, 107, 114, 124, 136, 138, 142, 149, 154, 157, "…", 698, 701, 704, 744, 745], "ζ = 1/2": [66, 79, 93, 97, 100, 111, 113, 118, 125, 130, 136, 136, 144, 147, 161, "…", 699, 699, 703, 745, 746]}, "(0, 0, ζ)": {"ζ = 0": [0, 0, 0, 93, 93, 112, 112, 120, 128, 128, 130, 152, 155, 160, 160, 162, 162, 163, 166, 181, 181, 189, 189, 198, 198, "…", 630, 699, 699, 700, 700, 742, 744], "ζ = 3/4*": [40, 40, 71, 94, 94, 105, 115, 115, 130, 130, 136, 145, 157, 158, 158, 161, 164, 164, 164, 180, 180, 185, 185, "…", 624, 697, 697, 703, 703, 740, 748], "ζ = 3/2": [72, 72, 88, 88, 101, 109, 115, 119, 119, 121, 121, 147, 148, 156, 156, 158, 158, 162, 177, 177, 180, 187, 187, "…", 622, 622, 700, 700, 701, 701, 739, 751]}}, "density_of_states": {"bin_width_cm-1": 40, "percent_of_modes": [0, 1, 5, 6, 8, 9, 8, 8, 6, 8, 7, 6, 6, 7, 4, 5, 0, 4, 2]}, "mean_frequency_cm-1": 360, "mean_frequency_by_element_cm-1": {"Mn": 260, "Sb": 228, "O": 421}, "debye_temperature_of_the_mean_frequency_K": 691, "widest_gap_cm-1": 66, "branch_groups": [{"branches": 108, "range_cm-1": [0, 630], "kinetic_energy_percent": {"O": 61, "Mn": 33}}, {"branches": 4, "range_cm-1": [696, 705], "kinetic_energy_percent": {"O": 94}}, {"branches": 2, "range_cm-1": [739, 751], "kinetic_energy_percent": {"O": 96}}], "zero_point_energy_meV_per_atom": 67.0, "vibrational_free_energy_meV_per_atom": {"50 K": 67, "100 K": 66, "200 K": 58, "298 K": 43, "600 K": -39, "1000 K": -203}, "vibrational_entropy_J_per_K_mol_atoms": {"50 K": 0.8, "100 K": 3.7, "200 K": 11.2, "298 K": 18.0, "600 K": 33.0, "1000 K": 45.2}, "isochoric_heat_capacity_J_per_K_mol_atoms": {"50 K": 2.0, "100 K": 6.9, "200 K": 14.9, "298 K": 19.1, "600 K": 23.2, "1000 K": 24.3}, "isochoric_specific_heat_at_298_K_J_per_g_K": 0.564, "mean_on_site_force_constant_N_per_m": {"Mn": 272, "Sb": 512, "O": 193}, "rms_displacement_along_one_axis_at_298_K_Å": {"Mn": 0.071, "Sb": 0.06, "O": 0.085}, "rms_displacement_along_one_axis_at_0_K_Å": {"Mn": 0.039, "Sb": 0.029, "O": 0.057}, "rms_displacement_by_axis_at_298_K_Å": {"Mn": {"c": 0.078, "perpendicular to c": 0.068}, "Sb": {"c": 0.066, "perpendicular to c": 0.057}, "O": {"c": 0.088, "perpendicular to c": 0.084}}}, "ground_state": {"method": "r²SCAN+U", "program": "dft", "energy_above_hull_meV_per_atom": 64, "magnetic_order": "ferromagnetic", "kind_of_order_is_decided_in_this_method": false}, "notes_on_the_results": {"notes": ["The zone's boundary is listed only where a wave doubles the cell. The softest mode there has 46% of its kinetic energy on Mn, 35% on O and 19% on Sb. O moves furthest.", "It's calculated as a metal, without LO–TO splitting, so if the real crystal has a gap, the top of each band of modes may be too low.", "The forces are those of its calculated ferromagnetic order at 0 K.", "Its d or f orbitals are ordered, and how its modes split depends on which of their states the search found.", "The remaining notes are on the crystal's structure and ground state.", "The crystal's relaxation began in space group R-3 with 19 atoms in the primitive cell, and didn't keep that symmetry.", "The magnetic order is undecided, since the lowest states are too close to rank with confidence.", "The ground state's Fermi level lies about 0.2 eV below a gap of about 0.4 eV, with 2 holes between them for every 38 atoms.", "The crystal comes out as a metal with its U, which suits insulators: a U favours moments, and an order of charges or orbitals that would open a gap can be missed."]}, "run_times": {"this_property": ["r²SCAN+U single point, 59 runs (76 atoms, spin-polarised): from 77 s to 13 min (both of those: 108 k-points) on 16 vCPUs, summing to 7.4 h.", "r²SCAN+U single point, 171 runs (152 atoms, spin-polarised): from 6.9 min to 35 min (both of those: 54 k-points) on 32 vCPUs, summing to 42 h.", "phonopy, phonon spectrum and thermal properties from given force constants (38 atoms): 3 s on 4 vCPUs (AMD EPYC).", "phonopy, phonon density of states from given force constants (38 atoms): 2 s on 4 vCPUs (AMD EPYC).", "phonopy, phonon dispersion from given force constants (38 atoms): 2 s on 4 vCPUs (AMD EPYC).", "Together these used 1450 vCPU-hours."]}}